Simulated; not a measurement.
{"formula": "Ba2NiAgZn6", "space_group": "Fm-3m", "property": "Bader charges", "method": {"name": "r²SCAN, with Bader's analysis of the density", "program": "our DFT code", "known_error": "In our tests on over 100 crystals, our DFT code's and VASP's mean charges of an element differed by 0.01 e in the median, and by about 0.3 e at most, in perchlorates, where our DFT code's match a calculation with all the electrons."}, "notes": ["A Bader charge is not an oxidation state: in a salt it's usually smaller, and in an alloy it also counts how the atoms share the space.", "Our own script averages the atoms' charges, and gives any maximum of the density on a bond between two like atoms of a non-metal or metalloid to those atoms.", "Electrons between the atoms, as in an electride, count as an atom's unless the density has a maximum there."], "structure": {"cell": {"a": 9.696}, "sites": [["Ba", "8c", 0.25, 0.25, 0.25], ["Ni", "4a", 0, 0, 0], ["Ag", "4b", 0.5, 0.5, 0.5], ["Zn", "24e", 0.2379, 0, 0]], "relaxed_in": "r²SCAN", "starting_structure": "a calculated one from the Alexandria database"}, "values": {"mean_charges_e": {"Ba": 1.18, "Ni": -0.67, "Ag": -0.81, "Zn": -0.15}, "mean_basin_volumes_Å3": {"Ba": 28.2, "Ni": 16.1, "Ag": 23.7, "Zn": 21.9}}, "ground_state": {"method": "r²SCAN", "program": "our DFT code", "energy_above_hull_meV_per_atom": 117, "magnetic_order": "none"}, "run_times": {"this_property": ["Our DFT code, r²SCAN single point with Bader charges (10 atoms, 432 k-points): 38 s on 4 vCPUs (Intel Xeon)."]}}